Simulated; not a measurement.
{"fragment": "CH3CH2CH2", "formula": "C3H7", "face": "Ru(0001)", "about": "Part of a network of reactions for the thermal atomic layer deposition of Ru on itself. The slab was cut from the crystal at rev-vdW-DF2's lattice (a = 2.711, c = 4.276 Å), and is 6.4 Å thick, with its lowest 50% of atoms held. In rev-vdW-DF2's tests of this slab with Cl, CO and an adatom, a finer k-mesh than the energies' moved an energy of adsorption by up to 0.01 eV (0.5%), a wider cell (where the site was the same) by 0.01 eV (0.6%), and more held layers by 0.07 eV (3.3%), where the percentages are of those energies' mean size.", "method": "Plane-wave PAW DFT. rev-vdW-DF2 made the structures and vibrations, from starts that learned potentials proposed, and r²SCAN+rVV10, optB88-vdW and RPBE are single points on those structures. optB88-vdW is close kin to rev-vdW-DF2, so their agreement shows little, and RPBE has no dispersion, so it binds large fragments too weakly. A star marks what is adsorbed. Each fragment is alone in its cell on a clean face, where a film that grows is crowded and rough. Energies are electronic, with no zero-point energy unless they say so. The slab is Ru64, with its lowest 32 atoms held, in a cell of 1.02 nm² by 25 Å, with a dipole correction. Its k-mesh is 2×2 shifted for structures and 3×3 shifted for energies, which are extrapolated from a Gaussian smearing of 0.2 eV. Each energy had a search for lower electronic states. rev-vdW-DF2's also tested for a magnet, and the other methods have spin only where it found one. Free molecules and solids were relaxed in rev-vdW-DF2 too, in cells and meshes of their own, and each method has one cutoff for them and the slab. Atoms count as bonded within 1.22 times the sum of their covalent radii plus 0.1 Å, and hollows of different stacking aren't told apart. Wavenumbers are with the slab held still, so by the reduced mass the stretch of a bond to one of its atoms is too low, by up to about half where that atom is much the lighter.", "search": "The learned potential PET-MAD relaxed 48 starts, which were made by docking it at random sites. It then tried 32 changes to the lowest. Another learned potential relaxed 96 more starts. DFT relaxed 5 of the proposed structures.", "known_errors": ["Against 9 binding energies of H, O and small molecules on Ru, Rh and Ir, derived from measurements, the mean absolute error was 0.33 eV (29% of the mean size) in rev-vdW-DF2, 0.49 (43%) in r²SCAN+rVV10, 0.33 (29%) in optB88-vdW and 0.29 (25%) in RPBE. In rev-vdW-DF2, all of them were too strong. RPBE's error is mostly that of NH₃ and two alkanes, which it binds too weakly or not at all. In rev-vdW-DF2, 7 differences between them of over 0.2 eV (0.61 on average) were 25% off, and 100% had the right sign. So rev-vdW-DF2 missed our pass mark (0.2 eV and 25%, with differences under 50% off and 85% right in sign). Trends between faces are barely tested. No measured case had a halogen, a precursor or a large ligand, or was on Mo or a compound.", "A random 75 early fragments were searched again, about three times as hard and from another seed. In rev-vdW-DF2 that found a state over 0.1 eV lower (3% of a mean formation energy) in 6 of them, by at most 0.8 eV. The larger ones among them had had about 50 to 65 starts on PET-MAD, where later ones have 112."], "formation_energy_eV": {"reaction": "3 CH4(g) → CH3CH2CH2* + 2.5 H2(g)", "rev-vdW-DF2": 1.28, "r²SCAN+rVV10": 1.3, "optB88-vdW": 1.39, "RPBE": 2.6, "range": "1.32 eV, 80% of their mean size (0.11 eV without RPBE)", "signs": "agree"}, "in_rev-vdW-DF2": {"bonded": "C to 3 Ru; C to 1 Ru; H to 1 Ru", "bonds_to_the_slab_Å": {"C1–Ru(s)": [2.31, 2.32, 2.32], "C4–Ru(s)": [2.46], "H5–Ru(s)": [1.92]}, "own_bonds_Å": {"C1–C4": 1.53, "C4–H5": 1.17, "C4–C7": 1.52}, "bader_charge_e": -0.23, "bader_charges_e": {"C1": -0.33, "C4": -0.01, "C7": 0.03}, "work_function_eV": {"clean": 5.3, "with_it": 4.49}, "d_band_centre_of_the_bonded_atoms_when_clean_eV": -1.46, "largest_move_of_a_slab_atom_Å": 0.08, "wavenumbers_cm-1": "65 84 153 192 212 257 320 444 515 704 854 990 1005 1018 1126 1135 1217 1246 1268 1355 1423 1431 1515 2158 2589 2616 2903 2957 2984 3018", "poses_and_their_eV_above_it_on_the_structures_mesh": [["C to 3 Ru; C to 1 Ru; H to 1 Ru", 0.0], ["C to 2 Ru; H to 1 Ru (×2)", 0.0], ["C to 2 Ru; H to 1 Ru (×2)", 0.03], ["C to 3 Ru; H to 1 Ru (×2)", 0.05]], "structure_Å": "C1 0.00 0.00 1.76; H2 0.90 0.62 2.06; H3 -0.88 0.64 2.07; C4 -0.02 -1.32 2.52; H5 0.03 -2.29 1.86; H6 0.91 -1.43 3.09; C7 -1.26 -1.51 3.38; H8 -1.29 -0.76 4.18; H9 -1.28 -2.51 3.84; H10 -2.18 -1.40 2.78; Ru(s) -1.34 0.75 0.03; Ru(s) 0.01 -1.60 0.08; Ru(s) 1.36 0.74 0.03"}, "run_times": ["a search for a fragment's poses with the learned potential PET-MAD (74 atoms): 162 s on 16 vCPUs (AMD EPYC).", "relaxations with a learned potential, and not DFT (74 atoms): 16 s on one shared H100.", "rev-vdW-DF2 relaxation of a slab, 6 runs (64 to 74 atoms): 29 to 197 s each on 16 vCPUs (AMD EPYC).", "rev-vdW-DF2 single point on a slab, with a search for lower electronic states, 4 runs (64 to 74 atoms): 18 to 319 s each on 16 vCPUs (AMD EPYC).", "r²SCAN+rVV10 single point on a slab, with a search for lower electronic states, 2 runs (64 to 74 atoms): 115 to 127 s each on 16 vCPUs (AMD EPYC).", "optB88-vdW single point on a slab, with a search for lower electronic states, 2 runs (64 to 74 atoms): 35 to 54 s each on 16 vCPUs (AMD EPYC).", "RPBE single point on a slab, with a search for lower electronic states, 2 runs (64 to 74 atoms): 31 to 36 s each on 16 vCPUs (AMD EPYC).", "rev-vdW-DF2 force constants of an adsorbate by finite differences in the DFT code, 2 runs (74 atoms): 349 to 577 s each on 16 vCPUs (AMD EPYC)."]}